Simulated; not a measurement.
{"formula": "CuHg2AlTe4", "space_group": "Pmn2_1", "property": "point defect", "of": {"defect": "La on Hg's site"}, "method": {"name": "HSE06 supercell at one k-point, with the atoms held where r²SCAN+rVV10 left them after a search in PBEsol, and corrected for its size", "program": "VASP 6.6.1, with our DFT code for the band gap and the permittivities, our DFT code for the step to the valence-band top, and pydefect 0.10.1 for the correction", "known_error": "Twenty donors' levels were 0.13 eV from measured ones on average, but the eight deeper than 0.1 eV were 0.3 off and the worst 1.2. Any check of this hybrid's levels against measurement, here or in the notes, used r²SCAN's step from the supercell's highest filled level to the valence-band top. None was repeated with the hybrid's own step, which is used here. That step is calculated in our DFT code, and is taken to be the same in VASP. At its one k-point the perfect supercell has relaxed to a structure that differs by 0.06 Å (root mean square) from the crystal's own cell. The band edges are that cell's, and the supercell's may differ, so the levels' places in the gap are less sure."}, "notes": ["Where La has a partly filled d or f shell, its levels are less sure, since its structures and spins come from semilocal functionals, and a hybrid too can misplace such a shell.", "The remaining notes are on the crystal's structure and ground state.", "The ground state's two gaps alone don't show whether spin–orbit coupling has inverted the bands.", "r²SCAN+rVV10 puts Cu's and Ag's filled d levels too high, so such a compound's gap is typically 0.6 to 1.1 eV too narrow, and can close.", "With spin–orbit coupling a gap in r²SCAN+rVV10 is usually too narrow, unless the bands are inverted, so it needn't be nearer the real one than the gap without."], "caution": "Some of these results are doubtful; see the notes after them.", "values": {"host_band_gap_eV": 1.01, "stable_charges": [1, -1], "transition_levels": [{"charges": "+1/-1", "above_valence_band_eV": 0.9, "below_conduction_band_eV": 0.11}]}, "structure": {"cell": {"a": 8.758, "b": 7.67, "c": 7.291}, "sites": [["Cu", "2a", 0, 0.1577, 0], ["Hg", "4b", 0.2475, 0.3282, 0.4918], ["Al", "2a", 0, 0.8324, 0.4999], ["Te", "2a", 0, 0.1446, 0.6475], ["Te", "2a", 0, 0.8524, 0.1398], ["Te", "4b", 0.244, 0.3191, 0.1053]], "relaxed_in": "r²SCAN+rVV10", "starting_structure": "a calculated one from the Alexandria database"}, "ground_state": {"method": "r²SCAN+rVV10", "program": "our DFT code", "energy_above_hull_meV_per_atom": 7, "magnetic_order": "none"}, "notes_on_the_results": {"notes": ["Charges from +1 to −1 were calculated, in a supercell of 48 atoms whose images lie 10.6 Å apart. There, at one mean-value k-point, away from Γ, VASP relaxed 13 defect structures with PBEsol, and then, with r²SCAN+rVV10, the best at each charge that the defect held. A relaxation stops, often at its first step in the second functional, once it is predicted to gain under 4 meV more in the first or 8 meV in the second, and that gain is counted. One that runs out of steps may have up to 50 meV left. The size correction (after Kumagai and Oba) uses a static permittivity of 13.6 to 15.5 by axis, from our DFT code's perturbation theory with r²SCAN. That functional gives this crystal a direct gap of only 0.54 eV, so the permittivity is a rough one, from a coarse k-mesh that avoids the points of high symmetry.", "VASP then ran HSE06 on three of the defect's structures and on the perfect cell, with the atoms held. Those are the states that were stable in r²SCAN or might become so, with any other spin that lay lowest in PBEsol but that neither of the two could hold, and the hybrid hasn't tested any other charge. The valence-band top is the perfect cell's highest level, moved by HSE06's own step from its k-point to the true top, and the gap of 1.0 eV is HSE06's by our DFT code. These values leave out spin–orbit coupling, which narrows the ground state's gap by 0.19 eV. The step from the perfect cell's highest filled level to the valence-band top is 0.23 eV, by two HSE06 runs in our DFT code on r²SCAN+rVV10's structures: the perfect supercell at its one k-point, and the crystal's own cell on a k-mesh. Having only one k-point shifts that level, usually downwards through the exact exchange, and counting the step from it cancels that error.", "As the Fermi level rises through the gap, the defect's charge goes from +1 to −1. (+1/−1) lies 0.90 eV above the valence-band top and 0.11 eV below the conduction-band bottom. It takes more than one electron at once (negative U), and there the charge 0 lies 0.10 eV higher by a hydrogen-like estimate.", "Counting from the valence-band top, the study from r²SCAN+rVV10's energies, in the same gap, has (+1/−1) at 0.79 eV.", "At a charge of +1, it has 6 Te at 3.06 to 3.49 Å, 2 Cu at 3.07 to 3.38 Å and 2 Al at 3.35 to 3.71 Å, where Hg had 4 Te at 2.82 Å (of which 1 Te is now 4.46 Å away), and lies 2.1 Å off the site. At a charge of −1, it has 5 Te at 3.09 to 3.75 Å, 1 Hg at 3.13 Å, 2 Cu at 3.27 to 3.57 Å and 1 Al at 3.49 Å, where Hg had 4 Te at 2.82 Å (of which 1 Te is now 3.94 Å away), and lies 1.5 Å off the site, and one Hg atom has moved 1.9 Å towards the defect's site.", "At a charge of +1 it has moved so far that it is really an interstitial beside a vacancy. This La has its usual valence at a charge of +1, so at −1 the last electrons may be trapped on the host's atoms beside it. Only the nearest neighbours are listed, so longer bonds may be left out.", "The level (+1/−1) lies so near the conduction-band bottom that the charge −1 may not be stable."]}, "run_times": {"this_property": ["Our DFT code, r²SCAN single point, 2 runs (16 atoms): 10 s (24 k-points) and 51 s (96 k-points) on 4 vCPUs.", "Our DFT code, r²SCAN single point with band energies, 2 runs (16 atoms): 12 s (54 k-points, bands at 4 k-points) and 19 s (48 k-points, bands at 74 k-points) on 16 vCPUs (Intel Xeon).", "Our DFT code, r²SCAN single point with band energies (16 atoms, 48 k-points, bands at 4 k-points): 52 s on 4 vCPUs (Intel Xeon Platinum 8488C).", "Our DFT code, HSE06 single point with band energies (16 atoms, 36 k-points, bands at 1 k-point): 3.7 min on 32 vCPUs (Intel Xeon).", "Our DFT code, HSE06 single point (16 atoms, 36 k-points): 1.9 min on 32 vCPUs (Intel Xeon).", "Our DFT code, r²SCAN DFPT permittivity and Born charges with their ground state (16 atoms, 3×3×3 k-mesh): 8.8 min on 16 vCPUs (AMD EPYC).", "Our DFT code, r²SCAN DFPT Γ-point phonons with their ground state (16 atoms, 3×3×3 k-mesh): 1.7 h on 16 vCPUs (AMD EPYC).", "pydefect, finite-size charge corrections, 14 runs: 2 to 3 s each on 4 vCPUs, summing to 30 s.", "Our DFT code, HSE06 single point of the perfect supercell for the step to the valence-band top (48 atoms, 1 k-point): 24 s on 16 vCPUs (Intel Xeon).", "Our DFT code, HSE06 single point with band edges for the step to the valence-band top (16 atoms, 48 k-points): 45 s on 16 vCPUs (Intel Xeon).", "Its runs, timed or not, include those on the perfect crystal, and the semilocal search for the defect's structures."]}}